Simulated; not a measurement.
{"series": "Exchange of hydroxide, oxide or water for H₄SiO₄, to give M(VI) with 2 × silicate, at a net charge of −2", "what_changes": "the element M", "about": "These values are gathered from the members' own records, and the series may have further members that aren't given here. A pair of members is compared in the methods that have both. The methods disagree on it if two put it in opposite orders, each by more than any stated margin, and it's otherwise too close to tell if one is within that margin. Signs are counted likewise. A percentage is null where the mean size is within the margin. Agreement between methods doesn't show that they're right.", "quantities": [{"quantity": "log₁₀ K of exchange, with 12 outer waters", "methods_and_checks": ["Single points in def2-TZVPD and SMD water, with any CCSD(T) in a local approximation (DLPNO) and near its basis limit, on B3LYP-D4's structures and vibrations of the lowest forms that a learned potential proposed, at 25 °C. Any CCSD(T) has ωB97M-V's outer waters. All methods share their arrangements, which scatter by about 6 kJ/mol a solute, so small differences between members may be chance. We found too few measured constants of this sort to check it. As a rough guide, this is the check of our binding constants. Against 553 binding constants that were measured, or follow from measured constants, ωB97M-V's values with 12 outer waters were 2.5 powers of ten off on average (50% of their mean size), with a mean error of +1.8."], "members": [{"member": "Mo", "note": "[MoO₃(H₂SiO₄)]²⁻ + H₄SiO₄ + H₂O ⇌ [MoO₃(H₃SiO₄)₂(H₂O)]²⁻.", "ωB97M-V": -1.2, "PBE0-D3(BJ)": -3.5, "r²SCAN-D4": -1.2}, {"member": "W", "note": "[WO₃(H₂SiO₄)(H₂O)]²⁻ + H₄SiO₄ ⇌ [WO₂(H₂SiO₄)(H₃SiO₄)(OH)(H₂O)]²⁻.", "ωB97M-V": 3.9, "PBE0-D3(BJ)": 3.5, "r²SCAN-D4": 3.4}], "agreement": {"margin": 0.5, "all methods": {"on_each_member's_sign": {"agree": 2, "disagree": 0}, "on_each_pair's_order": {"agree": 1, "disagree": 0}}, "PBE0-D3(BJ) against ωB97M-V": {"on_each_member's_sign": {"agree": 2, "disagree": 0}, "on_each_pair's_order": {"agree": 1, "disagree": 0}, "mean_difference": -1.35, "mean_absolute_difference_as_percent_of_the_mean_size": 52.9, "mean_absolute_difference_in_changes_between_members_as_percent_of_their_mean_size": 37.3}, "r²SCAN-D4 against ωB97M-V": {"on_each_member's_sign": {"agree": 2, "disagree": 0}, "on_each_pair's_order": {"agree": 1, "disagree": 0}, "mean_difference": -0.25, "mean_absolute_difference_as_percent_of_the_mean_size": 9.8, "mean_absolute_difference_in_changes_between_members_as_percent_of_their_mean_size": 9.8}}}, {"quantity": "log₁₀ K of exchange, with no outer waters", "methods_and_checks": ["Single points in def2-TZVPD and SMD water, with any CCSD(T) in a local approximation (DLPNO) and near its basis limit, on B3LYP-D4's structures and vibrations of the lowest forms that a learned potential proposed, at 25 °C. Each species' form was chosen by ωB97M-V, allowing for outer waters, and so needn't be its lowest without them, or in another method. We found too few measured constants of this sort to check it. As a rough guide, this is the check of our binding constants. Against 553 binding constants that were measured, or follow from measured constants, ωB97M-V's values with no outer waters were 9.3 powers of ten off on average (185% of their mean size), with a mean error of +9.3."], "members": [{"member": "Mo", "note": "[MoO₃(H₂SiO₄)]²⁻ + H₄SiO₄ + H₂O ⇌ [MoO₃(H₃SiO₄)₂(H₂O)]²⁻.", "ωB97M-V": -2.4, "PBE0-D3(BJ)": -3.0, "r²SCAN-D4": -0.2, "LC-ωPBE-D3(BJ)": -2.9}, {"member": "W", "note": "[WO₃(H₂SiO₄)]²⁻ + H₄SiO₄ + H₂O ⇌ [WO₂(H₂SiO₄)(H₃SiO₄)(OH)(H₂O)]²⁻.", "ωB97M-V": 1.3, "PBE0-D3(BJ)": 0.7, "r²SCAN-D4": 2.8, "LC-ωPBE-D3(BJ)": 1.3}], "agreement": {"margin": 0.5, "all methods": {"on_each_member's_sign": {"agree": 1, "disagree": 0, "too_close_to_tell": 1}, "on_each_pair's_order": {"agree": 1, "disagree": 0}}, "PBE0-D3(BJ) against ωB97M-V": {"on_each_member's_sign": {"agree": 2, "disagree": 0}, "on_each_pair's_order": {"agree": 1, "disagree": 0}, "mean_difference": -0.6, "mean_absolute_difference_as_percent_of_the_mean_size": 32.4, "mean_absolute_difference_in_changes_between_members_as_percent_of_their_mean_size": 0.0}, "r²SCAN-D4 against ωB97M-V": {"on_each_member's_sign": {"agree": 1, "disagree": 0, "too_close_to_tell": 1}, "on_each_pair's_order": {"agree": 1, "disagree": 0}, "mean_difference": 1.85, "mean_absolute_difference_as_percent_of_the_mean_size": 100.0, "mean_absolute_difference_in_changes_between_members_as_percent_of_their_mean_size": 18.9}, "LC-ωPBE-D3(BJ) against ωB97M-V": {"on_each_member's_sign": {"agree": 2, "disagree": 0}, "on_each_pair's_order": {"agree": 1, "disagree": 0}, "mean_difference": -0.25, "mean_absolute_difference_as_percent_of_the_mean_size": 13.5, "mean_absolute_difference_in_changes_between_members_as_percent_of_their_mean_size": 13.5}}}, {"quantity": "the product's shortest bond from the centre to that ligand, in Å", "methods_and_checks": ["B3LYP-D4 in C-PCM water, with no outer waters. Each species' form was chosen by ωB97M-V, allowing for outer waters, and so needn't be its lowest without them, or in another method."], "members": [{"member": "Mo", "note": "In [MoO₃(H₃SiO₄)₂(H₂O)]²⁻.", "B3LYP-D4": 2.096}, {"member": "W", "note": "In [WO₂(H₂SiO₄)(H₃SiO₄)(OH)(H₂O)]²⁻.", "B3LYP-D4": 1.943}]}]}